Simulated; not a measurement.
{"formula": "Sr2Pd6In", "space_group": "C2/m", "property": "electric field gradients and quadrupole couplings", "method": {"name": "r²SCAN", "program": "our DFT code", "known_error": "In our tests on 74 crystals, 83 quadrupole couplings of various elements lay typically 10% from the measured ones, and within 25% four times in five, though small ones can be far off."}, "notes": ["The gradients are for atoms at rest. Vzz is the tensor's principal value of largest size. A coupling is the size of eQVzz/h, for the isotope's tabulated quadrupole moment Q (Stone, IAEA, INDC(NDS)-0833, 2021). A site's number counts its element's sites in the structure's order.", "Spin–orbit coupling is left out, which can move the gradients at and beside In. In our tests it moved some heavy elements' by next to nothing, and Bi's in Bi₂Se₃ by over half."], "caution": "Some of these results are doubtful; see the notes after them.", "values": {"sites": {"Sr": {"Vzz_1e21_V_per_m2": 1.87, "asymmetry": 0.29, "isotope": "87Sr", "quadrupole_coupling_size_MHz": 13.8, "highest_NQR_line_MHz": 2.28}, "Pd1": {"Vzz_1e21_V_per_m2": -5.32, "asymmetry": 0.73, "isotope": "105Pd", "quadrupole_coupling_size_MHz": 84.8, "highest_NQR_line_MHz": 23.5}, "Pd2": {"Vzz_1e21_V_per_m2": -7.79, "asymmetry": 0.62, "isotope": "105Pd", "quadrupole_coupling_size_MHz": 124, "highest_NQR_line_MHz": 35.0}, "In": {"Vzz_1e21_V_per_m2": -14.0, "asymmetry": 0.09, "Vzz_axis": "at 31° to its shortest bond (to Pd)", "isotope": "115In", "quadrupole_coupling_size_MHz": 261, "highest_NQR_line_MHz": 43.5}}}, "structure": {"cell": {"a": 10.022, "b": 5.816, "c": 6.441, "beta": 104.36}, "sites": [["Sr", "4i", 0.3601, 0, 0.171], ["Pd", "4i", 0.1159, 0, 0.6718], ["Pd", "8j", 0.1395, 0.2608, 0.326], ["In", "2a", 0, 0, 0]], "relaxed_in": "r²SCAN", "starting_structure": "a calculated one from the Alexandria database"}, "ground_state": {"method": "r²SCAN", "program": "our DFT code", "energy_above_hull_meV_per_atom": 61, "magnetic_order": "none"}, "notes_on_the_results": {"notes": ["By Löwdin's projections, In's p orbital along the axis of Vzz holds 0.77 electrons, and the two across it 0.64 each on average. These counts move charge from anions to cations, so they compare only between sites with like neighbours, and to about 0.03 electron. In our tests an imbalance of under 0.2 electron followed the gradient poorly.", "The gradient at Pd1 and Pd2 is what is left of large parts that cancel. In our repeats of gradients over 0.3 × 10²¹ V/m² that passed our other checks, our DFT code's and VASP's sizes differed by over a quarter at 3 of 36 sites of Pd and 12 of 55 of Pt.", "At Sr, Pd1 and Pd2, a coarser mesh of k-points may change the gradient by up to a quarter, or by 0.04 × 10²¹ V/m² where it is small."]}, "run_times": {"this_property": ["Our DFT code, r²SCAN single point with electric field gradients, 2 runs (9 atoms): 18 s (1,089 k-points) and 34 s (2,156 k-points) on 16 vCPUs (AMD EPYC).", "Our DFT code, r²SCAN single point (9 atoms, 540 k-points): 15 s on 16 vCPUs (AMD EPYC).", "Together these used 18 vCPU-minutes."]}}